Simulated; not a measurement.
{"formula": "Na2Mg(SO3)2·2H2O", "space_group": "P-1", "property": "refractive index and optical absorption", "method": {"name": "r²SCAN+rVV10 by independent particles, moved to HSE06's gap, without excitons, local fields, phonons or spin–orbit coupling", "program": "dft", "known_error": "In our tests on 54 crystals with direct gaps over 1.2 eV, it missed the refractive index measured below the gap by 3% on average, while Abbe numbers were about a quarter too high, and absorption near the edge was often only half the measured."}, "notes": ["Local fields would lower the index and the absorption most for light polarised perpendicular to its layers. In our tests on four layered semiconductors, that index less the one within the layers was 0.2 to 0.6 too high, so a large birefringence may be half the real one, and a small one many times too small or of the wrong sign.", "The onsets share the error of HSE06's gap. In our tests on 19 crystals other than halides to which it gave over 6 eV, HSE06 missed the measured gap, mostly an edge of absorption, by 0.65 eV on average, and was usually too narrow.", "Coordinates of k are in the reciprocal axes of the conventional cell.", "The remaining notes are on the crystal's structure and ground state.", "The gap in r²SCAN+rVV10 is typically 20 to 30% too narrow, by our tests."], "structure": {"cell": {"a": 5.164, "b": 5.786, "c": 7.448, "alpha": 103.07, "beta": 109.42, "gamma": 106.35}, "sites": [["Na", "2i", 0.1571, 0.4933, 0.8228], ["Mg", "1a", 0, 0, 0], ["H", "2i", 0.2295, 0.2624, 0.3961], ["H", "2i", 0.3562, 0.4585, 0.2999], ["S", "2i", 0.424, 0.0962, 0.7572], ["O", "2i", 0.1792, 0.307, 0.2719], ["O", "2i", 0.2333, 0.7986, 0.14], ["O", "2i", 0.3434, 0.185, 0.9359], ["O", "2i", 0.3553, 0.2723, 0.6376]], "relaxed_in": "r²SCAN+rVV10", "starting_structure": "a calculated one from the Materials Project"}, "values": {"refractive_index_at_long_wavelengths": 1.58, "electronic_permittivity": 2.49, "refractive_index_at_589_nm": 1.59, "refractive_index_at_589_nm_by_polarisation": {"at 38° from b": 1.54, "at 12° from a": 1.61, "at 21° from c": 1.64}, "birefringence_at_long_wavelengths": 0.098, "birefringence_at_589_nm": 0.102, "abbe_number": 56, "onset_of_direct_absorption_at_1_per_μm_eV": 6.67, "onset_above_band_gap_eV": 0.03, "onset_of_direct_absorption_at_10_per_μm_eV": 6.97, "direct_absorption_at_589_nm_per_μm": 0, "efficiency_of_an_ideal_solar_cell_0.5_μm_thick_by_direct_absorption_percent": 0.0}, "ground_state": {"method": "r²SCAN+rVV10", "program": "dft", "energy_above_hull_meV_per_atom": 55, "magnetic_order": "none"}, "notes_on_the_results": {"notes": ["Every transition is moved up by 1.11 eV, which makes the least direct gap 6.66 eV, as in HSE06. That is also its band gap, to within 0.02 eV.", "The transition across r²SCAN+rVV10's least direct gap, at the zone-boundary point k = (0, 0.5, 0), is allowed: its Kane energy 2|p|²/m is 1.39 eV, as a mean over polarisations.", "Some polarisation reaches 1 per μm at 6.66 eV, and at 6.93 eV all of them do, a spread of 0.26 eV. The first polarisation lies at 15° from b and the last at 20° from c, 84° apart.", "Up to 14 eV, the mean ε₂, smoothed, has peaks of 2.1 at 8.6 eV, 1.5 at 9.6 eV and 2.1 at 11.2 eV."]}, "run_times": {"this_property": ["HSE06 single point with band energies (17 atoms, 36 k-points, bands at 9 k-points): 15 s on 16 vCPUs (AMD EPYC).", "r²SCAN+rVV10 single point with independent-particle optics, 2 runs (17 atoms, 100 k-points): 12 s (1 k-point for the optics, 32 empty bands) and 56 s (48 empty bands) on 16 vCPUs (AMD EPYC).", "Together these used 22 vCPU-minutes."]}}